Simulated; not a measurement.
{"formula": "RbAg2Br2Cl", "space_group": "P2_1/m", "property": "refractive index and optical absorption", "method": {"name": "r²SCAN+rVV10 by independent particles, moved to HSE06's gap, without excitons, local fields, phonons or spin–orbit coupling", "program": "dft", "known_error": "In our tests on 54 crystals with direct gaps over 1.2 eV, it missed the refractive index measured below the gap by 3% on average, while Abbe numbers were about a quarter too high, and absorption near the edge was often only half the measured."}, "notes": ["The onsets share the error of HSE06's gap. In our tests on 80 compounds of Cu or Ag, HSE06 missed the measured gap by 0.35 eV on average, and was usually too narrow.", "The remaining notes are on the crystal's structure and ground state.", "r²SCAN+rVV10 puts Cu's and Ag's filled d levels too high, so such a compound's gap is typically 1 to 2 eV too narrow, and can close."], "values": {"refractive_index_at_long_wavelengths": 1.89, "electronic_permittivity": 3.59, "refractive_index_at_589_nm": 1.95, "refractive_index_at_589_nm_by_polarisation": {"along b": 1.93, "at 36° from a": 1.96, "at 19° from c": 1.98}, "birefringence_at_long_wavelengths": 0.035, "birefringence_at_589_nm": 0.052, "abbe_number": 18, "onset_of_direct_absorption_at_1_per_μm_eV": 3.12, "onset_above_band_gap_eV": 0.16, "onset_of_direct_absorption_at_10_per_μm_eV": 4.09, "direct_absorption_at_589_nm_per_μm": 0, "efficiency_of_an_ideal_solar_cell_0.5_μm_thick_by_direct_absorption_percent": 3.3}, "structure": {"cell": {"a": 7.54, "b": 5.822, "c": 8.255, "beta": 107.24}, "sites": [["Rb", "2e", 0.132, 0.25, 0.3291], ["Ag", "4f", 0.4042, 0.002, 0.8225], ["Br", "2e", 0.6207, 0.25, 0.4492], ["Br", "2e", 0.7275, 0.25, 0.9368], ["Cl", "2e", 0.1029, 0.25, 0.7264]], "relaxed_in": "r²SCAN+rVV10", "starting_structure": "a calculated one, made by putting other elements into a structure from the Materials Project or the Crystallography Open Database and relaxing it with the learned potential PET-OMat"}, "ground_state": {"method": "r²SCAN+rVV10", "program": "dft", "energy_above_hull_meV_per_atom": 47, "magnetic_order": "none"}, "notes_on_the_results": {"notes": ["Every transition is moved up by 0.85 eV, which makes the least direct gap 3.04 eV, as in HSE06. The band gap in HSE06 is 2.97 eV, and without phonons nothing is absorbed between the two.", "The transition across r²SCAN+rVV10's least direct gap, at Γ, is weak: its Kane energy 2|p|²/m is 0.43 eV, as a mean over polarisations. No transition at that point up to 3.0 eV higher has a mean Kane energy of 1 eV.", "Some polarisation reaches 1 per μm at 3.06 eV, and at 3.21 eV all of them do, a spread of 0.15 eV. The first polarisation lies along b and the last along a, 90° apart.", "Up to 10 eV, the mean ε₂, smoothed by 0.1 eV, has peaks of 4.6 at 8.1 eV and 4.4 at 9.1 eV.", "Sunlight (AM1.5G) offers 2.0 mA/cm² above the band gap of 2.97 eV, of which a film 500 nm thick on a mirror, with no reflection at its front, absorbs 1.3 by direct transitions. With only the radiative loss of a perfect absorber with that gap, a film's efficiency would be 3.3%."]}, "run_times": {"this_property": ["HSE06 single point with band energies (12 atoms, 24 k-points, bands at 5 k-points): 18 s on 16 vCPUs (Intel Xeon).", "r²SCAN+rVV10 single point with independent-particle optics (12 atoms, 48 k-points, 130 bands, k·p interpolation between the k-points): 36 s on 4 vCPUs (AMD EPYC).", "r²SCAN+rVV10 single point with independent-particle optics (12 atoms, 48 k-points, 1 k-point for the optics, 23 empty bands): 19 s on 4 vCPUs (AMD EPYC).", "Together these used 8.5 vCPU-minutes."]}}